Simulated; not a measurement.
{"formula": "MnAl4", "space_group": "Cm", "property": "relaxed structure and formation energy", "method": {"name": "r²SCAN", "program": "dft", "known_error": "On magnetic metals in our tests, it missed measured formation enthalpies by 0.08 eV per atom and volumes by 2% on average. Its competing phases and elements may have used one too. Put on one zero, their energies agreed within 0.13 meV per atom in nine of ten, but about one magnetic run in fifty ended in another state."}, "notes": ["A learned potential took the relaxation's first steps, and DFT finished it. No distortion of lower symmetry was looked for, except any that an order of spins or orbitals brings, so the crystal may be unstable against one.", "The hull is built from a list of measured and predicted phases of these elements, in the same method. Most of those were relaxed by a learned potential and then loosely by DFT, which in a few left the potential's cell as it was.", "In our tests the cohesive energies of 22 transition metals missed by 0.4 eV per atom on average, and a compound carries its elements' errors in proportion.", "The states at the Fermi level are averaged over about 0.1 eV.", "A label such as Mn1 counts that element's sites, in the structure's order.", "The formation energy is relative to antiferromagnetic δ-Mn (lower in r²SCAN than its usual form) and fcc Al.", "r²SCAN can give a metal moments that are too large, or that the real one lacks, and can choose the wrong order."], "caution": "Some of these results are doubtful; see the notes after them.", "structure": {"cell": {"a": 5.106, "b": 17.383, "c": 5.033, "beta": 99.64}, "sites": [["Mn", "2a", 0, 0, 0], ["Mn", "4b", 0.1422, 0.3621, 0.6545], ["Al", "2a", 0.4908, 0, 0.8433], ["Al", "2a", 0.8354, 0, 0.4806], ["Al", "4b", 0.1512, 0.118, 0.7731], ["Al", "4b", 0.2689, 0.2295, 0.3972], ["Al", "4b", 0.3063, 0.3743, 0.1727], ["Al", "4b", 0.3267, 0.0754, 0.3053], ["Al", "4b", 0.4525, 0.2466, 0.9119]], "relaxed_in": "r²SCAN", "before_relaxation": {"source": "a guess, made by putting other elements into another crystal's structure, and relaxing or resizing it with learned potentials", "space_group": "Cm", "cell": {"a": 5.103, "b": 17.202, "c": 5.043, "beta": 100.46}, "sites": [["Mn", "2a", 0, 0, 0], ["Mn", "4b", 0.1534, 0.3627, 0.6607], ["Al", "2a", 0.497, 0, 0.8491], ["Al", "2a", 0.8438, 0, 0.4844], ["Al", "4b", 0.1583, 0.118, 0.774], ["Al", "4b", 0.2787, 0.2301, 0.4096], ["Al", "4b", 0.3055, 0.3746, 0.1775], ["Al", "4b", 0.3295, 0.0759, 0.3078], ["Al", "4b", 0.4631, 0.247, 0.9215]]}}, "values": {"formation_energy_eV_per_atom": -0.157, "energy_above_hull_meV_per_atom": 28, "cohesive_energy_eV_per_atom": 3.68, "band_gap_eV": 0.0, "states_at_fermi_level_per_eV_per_atom": 0.25, "unenhanced_sommerfeld_coefficient_mJ_per_K2_per_mol_of_atoms": 0.59, "density_g_per_cm3": 3.68, "volume_Å3_per_atom": 14.68, "magnetic_order": "antiferromagnetic", "kind_of_order_is_decided_in_this_method": true, "net_moment_μB_per_formula_unit": 0.0, "dimensions_of_bonding": 3, "is_polar": true, "nearest_neighbours_Å": {"Mn–Al": 2.43, "Al–Al": 2.56}, "neighbours": {"Mn1": "10 Al at 2.45 to 2.75 Å", "Mn2": "11 Al at 2.43 to 2.79 Å", "Al1 and Al2": "4 Mn at 2.59 to 2.79 Å and 9 Al at 2.67 to 3.09 Å", "Al3": "3 Mn (1 at 2.53, 1 at 2.59 and 1 at 2.69 Å) and 9 Al at 2.67 to 3.24 Å", "Al4": "9 Al at 2.62 to 3.04 Å and 2 Mn at 2.65 and 2.77 Å", "Al5": "3 Mn (2 at 2.61 and 1 at 2.70 Å) and 10 Al at 2.67 to 3.24 Å", "Al6": "2 Mn at 2.43 and 2.45 Å and 10 Al at 2.62 to 3.09 Å [distorted icosahedron]", "Al7": "9 Al at 2.56 to 2.93 Å and 2 Mn at 2.57 and 2.74 Å"}, "shortest_distances_of_other_pairs_Å": {"Mn–Mn": 3.32}, "lowest_mixture_of_other_formulas": [{"formula": "Mn3Al10", "space_group": "P6_3/mmc", "share_of_atoms": 0.867, "formation_energy_eV_per_atom": -0.214, "structure_is_from": "the Materials Project"}, {"formula": "Al", "share_of_atoms": 0.133}], "energy_above_that_mixture_meV_per_atom": 28}, "measured": ["Measured on MnAl4 (phase not stated): density 3.624 g/cm³ (X-ray).", "Measured on MnAl4 (phase not stated): formation enthalpy -20.6 kcal/mol (298 K).", "Measured on MnAl4 (phase not stated): formation enthalpy -0.179 eV/atom (298 K)."], "notes_on_the_results": {"notes": ["Learned potentials relaxed some other structures of this formula and put them higher, and DFT didn't calculate them. The nearest is in space group Im-3m, and is estimated to lie about 130 meV per atom higher.", "The relaxed crystal is itself among the listed phases, one built by analogy with a form of TcAl₄.", "In its magnetic order, a distortion shifts atoms by up to 0.01 Å, which is averaged out in the structure that is given.", "It has no gap, as the valence and conduction bands overlap, by at least 0.35 eV."]}, "run_times": {"relaxation_and_ground_state": ["The learned potential PET-OMat, first guess at the structure, which DFT may not use (15 atoms): 10 s on 4 vCPUs (Intel Xeon).", "r²SCAN single point, 2 runs (15 atoms, 48 k-points, spin-polarised): 18 to 28 s each on 4 vCPUs (AMD EPYC).", "r²SCAN single point, 24 runs: from 9 s (15 atoms, 216 k-points, spin-polarised, light settings) to 66 s (30 atoms, 240 k-points, spin-polarised) on 16 vCPUs, summing to 9.2 min.", "r²SCAN relaxation, 6 runs (spin-polarised): from 34 s (15 atoms, 216 k-points, 6 steps) to 98 s (30 atoms, 96 k-points, 6 steps) on 16 vCPUs (AMD EPYC), summing to 5.7 min.", "r²SCAN single point with band energies, 3 runs (30 atoms, 240 k-points, spin-polarised): from 77 s (bands at 30 k-points) to 95 s (bands at 298 k-points) on 16 vCPUs (AMD EPYC), summing to 4.2 min.", "Together these used 5.2 vCPU-hours."]}}